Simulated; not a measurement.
{"formula": "TeO2", "space_group": "Pbca", "property": "vacancy", "of": {"defect": "O vacancy", "site": ["O", "8c", 0.139, 0.1697, 0.9715], "charge": 0}, "method": {"name": "r²SCAN+rVV10 supercell, relaxed in a fixed cell", "program": "dft", "known_error": "In 25 pure metals the vacancy's energy was 0.3 eV from the measured one on average and up to 1.1 eV off, and O's in twelve oxides 0.8 eV and up to 1.9; no alloy or metallic compound was checked, and of magnetic compounds only two oxides, whose O vacancies were 0.3 and 0.9 eV too high."}, "notes": ["It is in a supercell of 96 atoms that repeats every 11.2 Å.", "In the compound the chemical potential of O is at most its element's, and wherever it is lower, the vacancy costs less by as much.", "Only the neutral defect was calculated, though in a crystal with a gap a charged one may cost less.", "An element's sites are numbered in the order in which the structure lists them.", "The values leave out spin–orbit coupling.", "The remaining notes are on the crystal's structure and ground state.", "A real form can lie above another if it is made at high pressure or temperature. DFT can also misrank two forms, as r²SCAN puts rutile above anatase, and hcp Co above bcc.", "The gap in r²SCAN+rVV10 is typically 20 to 30% too narrow, by our tests."], "structure": {"cell": {"a": 5.359, "b": 5.61, "c": 12.159}, "sites": [["Te", "8c", 0.0205, 0.123, 0.1177], ["O", "8c", 0.139, 0.1697, 0.9715], ["O", "8c", 0.2137, 0.0808, 0.6666]], "relaxed_in": "r²SCAN+rVV10", "starting_structure": "a measured one from the Crystallography Open Database"}, "values": {"formation_energy_with_its_atom_put_in_its_element_eV": 2.73, "the_same_with_no_atom_moved_eV": 3.23, "element_as": "O₂ molecules", "change_of_net_moment_muB": 0.0}, "ground_state": {"method": "r²SCAN+rVV10", "program": "dft", "energy_above_hull_meV_per_atom": 7, "magnetic_order": "none"}, "notes_on_the_results": {"notes": ["Of the sites that DFT relaxed, the cheapest is O1.", "Relaxing moves the nearest atoms: 2 Te by between 0.19 Å inwards and 0.04 Å outwards.", "The crystal's gap in r²SCAN+rVV10 is 2.56 eV, and the vacancy leaves 2.0 electrons in it, about 0.6 eV above the valence band.", "A learned potential (PET-OMat) gave DFT its first guesses. It also pushed the atoms around this vacancy to look for other minima, and the lowest that it reached in that way led DFT to the same energy as another starting structure. Also relaxed: O2, 0.23 eV higher (its largest move is Te's 0.32 Å, its shortest new contact is Te–Te at 3.31 Å and its highest filled level lies about 0.7 eV above the valence band).", "The remaining notes are on the crystal's structure and ground state.", "The crystal lies 7 meV per atom above another structure of this formula, a measured one (COD 1530871) in space group P4_32_12, whose strongest bonds, judged by their lengths, form a three-dimensional network."]}, "run_times": {"this_property": ["The learned potential PET-OMat, relaxations of a supercell with a vacancy (95 atoms, 2 defect positions): 70 s on 16 vCPUs (Intel Xeon).", "r²SCAN+rVV10 relaxation in a fixed cell, 5 runs (6 k-points): from 53 s (96 atoms, 6 steps) to 1.8 min (95 atoms, 13 steps) on 16 vCPUs (AMD EPYC), summing to 5.7 min.", "r²SCAN+rVV10 single point, 12 runs: from 12 s (24 atoms, 108 k-points) to 1.9 min (95 atoms, 3×3×3 k-mesh) on 16 vCPUs (AMD EPYC), summing to 10 min.", "r²SCAN+rVV10 single point (24 atoms, 24 k-points): 23 s on 4 vCPUs (AMD EPYC).", "Together these used 4.6 vCPU-hours.", "Its runs, timed or not, include those on the perfect crystal, but not any shared ones behind its element's energy."]}}